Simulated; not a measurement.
{"formula": "FrLi2P", "space_group": "Pmmn", "property": "band gap under pressure", "method": {"name": "r²SCAN+rVV10, from cells of slightly less and more volume with the shape and atoms relaxed, at 0 K", "program": "dft", "known_error": "In our tests of r²SCAN on nine mostly stiff crystals without moments, the gap's dE/d ln V was on average 1.0 eV from the measured one and its dE/dP 7 meV per GPa, though a soft crystal's error per GPa can be many times that."}, "notes": ["The slopes leave out spin–orbit coupling, which can change them.", "The remaining notes are on the crystal's structure and ground state.", "Nearly all the compounds of Fr from which the hull is built are copies of like elements' compounds, so a missing competing phase is likelier than usual."], "caution": "The crystal's structure or ground state is in some doubt; see the notes after the results.", "values": {"gap_slope_with_pressure_meV_per_GPa": 133, "gap_slope_with_log_volume_eV": -2.98, "least_direct_gap_slope_with_log_volume_eV": -2.98, "hydrostatic_bulk_modulus_GPa": 22.4}, "structure": {"origin_choice": 2, "cell": {"a": 4.362, "b": 6.903, "c": 6.741}, "sites": [["Fr", "2a", 0.25, 0.25, 0.0909], ["Li", "4e", 0.25, 0.0661, 0.574], ["P", "2b", 0.25, 0.75, 0.3838]], "relaxed_in": "r²SCAN+rVV10", "starting_structure": "a guess, made by putting other elements into another crystal's structure, with its cell estimated from like compounds, by learned potentials and a fit to DFT's volumes"}, "ground_state": {"method": "r²SCAN+rVV10", "program": "dft", "energy_above_hull_meV_per_atom": 0, "band_gap_eV": 0.89, "band_gap_with_spin_orbit_eV": 0.91, "magnetic_order": "none"}, "notes_on_the_results": {"notes": ["With 2% less and more volume (steps of 0.02 in ln V), and the shape and atoms relaxed, the pressure changes by +0.47 and −0.43 GPa, which is a bulk modulus of 22.4 GPa. Each 1% of volume changes a by 0.25%, b by 0.45% and c by 0.30%.", "The r²SCAN+rVV10 gap changes by +59 meV when squeezed and by −61 meV when stretched, so dE/d ln V is −2.98 eV and dE/dP is 133.0 meV per GPa.", "The gap stays direct, so the least direct gap has nearly the same slope.", "The remaining notes are on the crystal's structure and ground state.", "At its size, the gap in r²SCAN+rVV10 is typically 20 to 40% too narrow, by our tests, and can be under half the real one."]}, "run_times": {"this_property": ["r²SCAN+rVV10 relaxation in a fixed cell, 6 runs (8 atoms, 180 k-points): from 5 s (1 step) to 15 s (3 steps) on 16 vCPUs (AMD EPYC), summing to 59 s.", "r²SCAN+rVV10 single point with band energies, 3 runs (8 atoms, bands at 54 k-points): from 10 s (128 k-points) to 10 s (120 k-points) on 4 vCPUs (AMD EPYC), summing to 30 s.", "Together these used 18 vCPU-minutes."]}}